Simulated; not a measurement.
{"formula": "MgVRhIr", "space_group": "P4mm", "property": "surface energy and work function", "of": {"face": "(1 0 1)", "terminations": ["Mg, with Ir at 0.61 Å beneath it as cut", "Rh, with V at 0.72 Å beneath it as cut"]}, "method": {"name": "r²SCAN on a slab", "program": "dft", "known_error": "In our r²SCAN tests on four faces of Fe and Ni, work functions were 0.25 to 1.0 eV too low, and Fe's mean surface energy matched measurement; other magnets' are untested."}, "notes": ["The slab was started in the crystal's magnetic order, and no other was tried at the face.", "The surface stress is rough: in our test on one face of a metal, it went from 0.8 to 1.9 N/m with the mesh and the thickness.", "The moments are sizes, for each element's outermost atoms, however deep those lie. Each is within a sphere whose radius is about 0.4 of its atom's shortest bond, so a change in that bond at the face changes the value by that alone.", "The slab's two sides differ, so its energy and stress are their means, and any pair of numbers is in the order of the terminations.", "The slab is bare and stoichiometric. A learned potential (PET-OMat) chose its cut and starting positions, from which r²SCAN relaxed it, with its middle held. A reconstruction may have been missed, and no other thickness was tried.", "The values leave out spin–orbit coupling.", "The remaining notes are on the crystal's structure and ground state.", "r²SCAN can give a metal moments that are too large, or that the real one lacks, and can choose the wrong order."], "caution": "Some of these results are doubtful; see the notes after them.", "values": {"mean_surface_energy_J_per_m2": 2.26, "work_function_eV": [3.95, 4.28], "mean_tensile_surface_stress_averaged_over_directions_N_per_m": 1.8, "outer_atoms_move_out_from_slab_middle_A": [{"Mg": 0.04}, {"Rh": -0.02}], "moment_within_spheres_of_topmost_atoms_μB": [{"V": 0.09}, {"V": 0.12}], "their_moment_within_spheres_in_the_crystal_μB": [{"V": 0.78}, {"V": 0.78}]}, "structure": {"cell": {"a": 2.915, "c": 6.735}, "sites": [["Mg", "1a", 0, 0, 0], ["V", "1a", 0, 0, 0.4986], ["Rh", "1b", 0.5, 0.5, 0.2663], ["Ir", "1b", 0.5, 0.5, 0.7283]], "relaxed_in": "r²SCAN", "starting_structure": "a calculated one from the Alexandria database", "slab": {"atoms": 16, "thickness_A": 10.7, "surface_cell": {"a": 2.92, "b": 7.34, "gamma": 90.0}}}, "ground_state": {"method": "r²SCAN", "program": "dft", "energy_above_hull_meV_per_atom": 35, "magnetic_order": "ferromagnetic", "kind_of_order_is_decided_in_this_method": false}, "notes_on_the_results": {"notes": ["Those differ slightly, which adds to the error of any difference between the runs, and can by itself fail a check.", "The cut breaks 9.3 Mg–Ir (2.76 Å), 9.3 Mg–Rh (2.73 Å), 9.3 V–Ir (2.58 Å), 9.3 V–Rh (2.59 Å), 4.7 Ir–Ir (2.92 Å), 4.7 Mg–Mg (2.92 Å), 4.7 Rh–Ir (3.11 Å), 4.7 Rh–Rh (2.92 Å) and 4.7 V–V (2.92 Å) bonds per nm², for the two new faces together.", "Another cut of this face gives 2.31 J/m², as the mean of its two sides.", "The remaining notes are on the crystal's structure and ground state.", "The magnetic order is undecided, since the lowest states are too close to rank with confidence."]}, "run_times": {"this_property": ["The learned potential PET-OMat, first guess at the structure, which DFT may not use (4 atoms): 10 s on 4 vCPUs (Intel Xeon).", "The learned potential PET-OMat, screening and relaxations of candidate slabs, 3 runs (at most 96 atoms): from 31 s (1 face) to 2.8 min (14 faces) on 16 vCPUs, summing to 4.0 min.", "r²SCAN relaxation in a fixed cell, 6 runs (spin-polarised, cell with vacuum): from 22 s (8 atoms, 169 k-points, 4 steps) to 4.4 min (32 atoms, 39 k-points, 6 steps) on 16 vCPUs, summing to 9.1 min.", "r²SCAN single point, 4 runs (spin-polarised): from 47 s (4 atoms, 3,610 k-points) to 2.3 min (4 atoms, 3,800 k-points) on 4 vCPUs (Intel Xeon), summing to 5.1 min.", "r²SCAN single point, 8 runs (spin-polarised): from 24 s (8 atoms, 1,900 k-points) to 2.8 min (32 atoms, 76 k-points, cell with vacuum) on 16 vCPUs (AMD EPYC), summing to 9.4 min.", "r²SCAN relaxation in a fixed cell, 2 runs (16 atoms, 78 k-points, spin-polarised, cell with vacuum, 4 steps): 5.4 to 6.0 min each on 16 vCPUs (AMD EPYC).", "Together these used 9.4 vCPU-hours.", "These runs were for 6 cuts of its faces together."]}}